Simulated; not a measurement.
{"formula": "TlBaUS4", "space_group": "I4mm", "property": "band gap", "method": {"name": "HSE06, without phonons or spin–orbit coupling", "program": "dft", "known_error": "We have no test on such magnets, and in our tests on four magnetic dioxides of actinides HSE06 missed the measured gap by 0.3 eV on average."}, "notes": ["Whether the gap is direct is judged in the zone of the magnetic cell, which is twice as large as the crystal's primitive cell and folds its bands.", "Spin–orbit coupling, which is left out, may narrow this gap.", "In our tests on 202 insulators with thallium, it took 0.15 eV off the gap in the median, and up to 1.0.", "HSE06 with spin–orbit coupling isn't set up here for magnets.", "The remaining notes are on the crystal's structure and ground state.", "A partly filled 5f shell has several states in r²SCAN, and a calculation can end in one that is up to 0.1 eV per atom above the lowest, with another gap and another ranking of the magnetic orders.", "The ground state's moments on uranium are the spins alone, without the orbital moments that spin–orbit coupling brings. The real moments on uranium, and their order, may be quite different, or they may vanish.", "r²SCAN puts the filled 5f levels of uranium too high and the empty ones too low, so the real gap may be much wider than r²SCAN's.", "The ground state's two gaps alone don't show whether spin–orbit coupling has inverted the bands.", "r²SCAN+rVV10 can choose the wrong magnetic order, or give one to a crystal that really has none."], "structure": {"cell": {"a": 5.168, "c": 15.681}, "sites": [["Tl", "2a", 0, 0, 0], ["Ba", "2a", 0, 0, 0.2876], ["U", "2a", 0, 0, 0.6439], ["S", "2a", 0, 0, 0.4834], ["S", "2a", 0, 0, 0.8086], ["S", "4b", 0, 0.5, 0.1533]], "relaxed_in": "r²SCAN+rVV10", "starting_structure": "a calculated one from the Alexandria database"}, "values": {"band_gap_eV": 2.13, "gap_type": "indirect, but nearly direct", "least_direct_gap_eV": 2.16, "band_gap_with_spin_orbit_eV": null}, "ground_state": {"method": "r²SCAN+rVV10", "program": "dft", "energy_above_hull_meV_per_atom": 59, "band_gap_eV": 1.14, "band_gap_with_spin_orbit_eV": 0.77, "magnetic_order": "antiferromagnetic"}, "run_times": {"this_property": ["HSE06 single point with band energies, 2 runs (14 atoms, 3×3×3 k-mesh, bands at 7 k-points, spin-polarised): 8.4 to 9.5 min each on 16 vCPUs (Intel Xeon).", "PBEsol+U single point, 2 runs (14 atoms, 6 k-points, spin-polarised): 20 to 29 s each on 4 vCPUs (Intel Xeon).", "PBEsol+U search for the lowest filling of the orbitals (14 atoms, 6 k-points, spin-polarised, light settings): 15 s on 4 vCPUs (Intel Xeon).", "Together these used 4.9 vCPU-hours."]}}